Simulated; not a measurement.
{"formula": "Y3VCo8", "space_group": "R3m", "property": "electric field gradients and quadrupole couplings", "method": {"name": "r²SCAN", "program": "dft", "known_error": "In our tests on 74 crystals, none a known magnet or with a U, 83 quadrupole couplings lay typically 10% from the measured ones, but small ones can be far off, and in four salts with nearly degenerate d orbitals Fe's Mössbauer splittings were mostly 1.6 to 3 times too large."}, "notes": ["The gradients are for atoms at rest. Vzz is the tensor's principal value of largest size. A coupling is the size of eQVzz/h, for the isotope's tabulated quadrupole moment Q (Stone, IAEA, INDC(NDS)-0833, 2021). A site's number counts its element's sites in the structure's order.", "The gradients are those of the magnetic state, whose order, uneven filling of the orbitals or slight distortion can give a site a gradient or an asymmetry that the structure's symmetry forbids. Where it makes a site's atoms differ, the largest is given. An NQR line leaves out the hyperfine field of that order, which would split it.", "The remaining notes are on the crystal's structure and ground state.", "r²SCAN puts the magnetic metals Cr, Fe and Co too low in energy beside many of their compounds, so one that has been made can seem unstable, most of all where that element is among its competing phases.", "r²SCAN can give a metal moments that are too large, or that the real one lacks, and can choose the wrong order."], "values": {"sites": {"Y1": {"Vzz_1e21_V_per_m2": 1.62, "asymmetry": 0.0}, "Y2": {"Vzz_1e21_V_per_m2": 4.55, "asymmetry": 0.0}, "Y3": {"Vzz_1e21_V_per_m2": -0.09, "asymmetry": 0.0}, "V": {"Vzz_1e21_V_per_m2": -5.37, "asymmetry": 0.0, "Vzz_axis": "along c", "isotope": "51V", "quadrupole_coupling_size_MHz": 6.75, "highest_NQR_line_MHz": 1.45}, "Co1": {"Vzz_1e21_V_per_m2": 0.29, "asymmetry": 0.0, "isotope": "59Co", "quadrupole_coupling_size_MHz": 2.91, "highest_NQR_line_MHz": 0.623}, "Co2": {"Vzz_1e21_V_per_m2": -2.05, "asymmetry": 0.0, "isotope": "59Co", "quadrupole_coupling_size_MHz": 20.8, "highest_NQR_line_MHz": 4.45}, "Co3": {"Vzz_1e21_V_per_m2": -2.18, "asymmetry": 0.1, "isotope": "59Co", "quadrupole_coupling_size_MHz": 22.2, "highest_NQR_line_MHz": 4.74}, "Co4": {"Vzz_1e21_V_per_m2": -2.38, "asymmetry": 0.71, "isotope": "59Co", "quadrupole_coupling_size_MHz": 24.1, "highest_NQR_line_MHz": 4.89}}}, "structure": {"cell": {"a": 5.123, "c": 23.7}, "sites": [["Y", "3a", 0, 0, 0], ["Y", "3a", 0, 0, 0.1416], ["Y", "3a", 0, 0, 0.2838], ["V", "3a", 0, 0, 0.469], ["Co", "3a", 0, 0, 0.6376], ["Co", "3a", 0, 0, 0.8119], ["Co", "9b", 0.1652, 0.8348, 0.5557], ["Co", "9b", 0.1747, 0.8253, 0.3924]], "relaxed_in": "r²SCAN", "starting_structure": "a calculated one from the Materials Project"}, "ground_state": {"method": "r²SCAN", "program": "dft", "energy_above_hull_meV_per_atom": 85, "magnetic_order": "ferrimagnetic"}, "notes_on_the_results": {"notes": ["By Löwdin's projections, V's d orbitals hold 3.97 electrons, and dxy + dx²−y² − (dxz + dyz)/2 − dz² is −0.09, with z along the axis of Vzz. These counts move charge from anions to cations, so they compare only between sites with like neighbours, and to about 0.03 electron. A positive imbalance makes Vzz more positive, but uneven p orbitals, which aren't counted, often outweigh it.", "At Y1, Y2, Y3, Co1, Co2, Co3 and Co4, a coarser mesh of k-points may change the gradient by up to a quarter, or by 0.04 × 10²¹ V/m² where it is small."]}, "run_times": {"this_property": ["r²SCAN single point with electric field gradients, 2 runs (12 atoms, spin-polarised): 52 s (500 k-points) and 1.8 min (1,323 k-points) on 16 vCPUs (AMD EPYC).", "r²SCAN single point (12 atoms, 784 k-points, spin-polarised): 87 s on 16 vCPUs (AMD EPYC).", "Together these used 66 vCPU-minutes."]}}